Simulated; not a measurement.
{"formula": "Ca4RuZn", "space_group": "C2/c", "property": "optical response and colour of a metal", "method": {"name": "r²SCAN", "program": "dft", "known_error": "In our tests on 21 metals, its reflectance near 633 nm missed the measured one by 4 percentage points in the median, but by 19 to 28 in copper, TiN and AuAl₂, and in an earlier test by 38 in VN."}, "notes": ["The spectrum is that of independent particles, without local fields or spin–orbit coupling. The free electrons' damping isn't calculated, but taken as 0.1 eV. The transitions between bands are smeared by 0.1 eV, and their lifetimes, which would smooth peaks and dips, are left out.", "A reflectance is a flat surface's at normal incidence, and the colour is that of its mirror reflection in daylight. They and ε are means over polarisations. The film is free-standing and has that mean ε, and the sunlight is AM1.5G. The sphere is far smaller than the wavelength, and a value for a range is a mean over photon energy.", "The lowest plasmon is taken as the first energy at which ε₁ rises through zero with an ε₂ under 2, or under 5 if that zero is sharp. The strongest peak of energy loss can lie far higher. Over 8 eV ε₁ often grazes zero, so the plasmon can be many eV wide, and another zero could have counted. Its energy hasn't been tested against measurement."], "values": {"unscreened_plasma_energy_of_free_electrons_eV": 2.63, "least_unscreened_plasma_energy_over_polarisations_eV": 2.41, "polarisation_of_plasmon_and_onset": "in the direction in which the crystal conducts best", "lowest_plasmon_eV": 9.57, "interband_onset_eV": null, "reflectance_percent": {"450 nm": 54, "550 nm": 63, "633 nm": 65, "650 nm": 65}, "permittivity_at_633_nm": {"ε1": -9.4, "ε2": 12}, "interband_ε2": {"0.5 eV": 63, "0.75 eV": 43, "1 eV": 33, "1.25 eV": 27, "1.5 eV": 21, "2 eV": 11, "3 eV": 4.7, "5 eV": 2.9}, "plasmonic_quality_−ε1/ε2_at_633_nm": 0.78, "colour_CIELAB": {"L*": 83, "a*": -1, "b*": 8, "C*": 8}, "sunlight_absorbed_by_an_opaque_piece_percent": 37, "daylight_through_a_10_nm_film_percent": 40, "width_of_hyperbolic_range_eV": 0.0, "absorption_of_a_small_sphere_in_water_um2_per_um3": {"400 to 700 nm": 36, "700 to 1350 nm": 5.8}, "mean_interband_ε2_from_800_to_2500_nm": 35}, "structure": {"cell": {"a": 9.315, "b": 13.643, "c": 6.486, "beta": 121.6}, "sites": [["Ca", "8f", 0.1142, 0.1678, 0.0849], ["Ca", "8f", 0.2146, 0.4376, 0.2915], ["Ru", "4e", 0, 0.0013, 0.25], ["Zn", "4e", 0, 0.6371, 0.25]], "relaxed_in": "r²SCAN", "starting_structure": "a calculated one from the Alexandria database"}, "ground_state": {"method": "r²SCAN", "program": "dft", "energy_above_hull_meV_per_atom": 88, "magnetic_order": "none"}, "notes_on_the_results": {"notes": ["The free electrons' plasma energy is 2.63 eV (2.9 nearly perpendicular to the ab plane, 2.5 at 3° from a and 2.4 along b). The plasmon is given for light polarised in the direction in which the crystal conducts best. With the transitions between bands, the lowest plasmon lies at 9.57 eV, where that polarisation's ε₁ rises through zero and ε₂, with the free electrons' part, is 0.65.", "For light polarised in the direction in which the crystal conducts best, the ε₂ of the transitions between bands is already over 1 at 0.3 eV, the lowest energy that is looked at, so no onset is given. A clear window, in which it stays under 1 just above the plasmon, is looked for only where the plasmon lies under 5 eV.", "At 633 nm, depending on the polarisation, the reflectance runs from 62 to 68%, a contrast of 6 points.", "Between 0.5 and 5 eV, a small sphere of it in water absorbs with its most prominent peak at 4.96 eV, where its cross-section for each volume is 113 μm² per μm³ and ε is −1.3 + 2.8i for the polarisation that absorbs most. The sphere's plasmon needs ε₁ near −3.5 and a small ε₂.", "From 5.68 eV to 5.77 eV, ε₁ is negative for one polarisation and positive for another. But to count as hyperbolic it has to be larger in size than ε₂ in both, and no such range is 0.05 eV wide. Within that stretch it comes nearest at 5.72 eV, where ε is −0.90 + 3.0i nearly perpendicular to the bc plane and 0.02 + 2.5i at 9° from c."]}, "run_times": {"this_property": ["r²SCAN single point with independent-particle optics (12 atoms, 192 k-points, 48-point k-mesh for the optics, 215 bands, k·p interpolation between the k-points): 53 s on 16 vCPUs (AMD EPYC)."]}}